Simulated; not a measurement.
{"formula": "Sr7Ca", "space_group": "Fm-3m", "property": "orbital make-up of the electronic states", "method": {"name": "r²SCAN, with Löwdin's projections of the states", "program": "our DFT code", "known_error": "In our tests on 61 crystals, our DFT code and VASP agreed within 0.05 eV on a centre and 1 point on a share nine times in ten, but another choice of orbitals often changes a share by 10 to 60% of itself, and typically moves a centre by 0.1 eV, or by 0.3 for an early metal's d and 0.7 for a metal's p."}, "notes": ["Our DFT code projects the states on free atoms' orbitals, made orthogonal by Löwdin's method, and our own script averages over energy, so counts and shares are approximate.", "Densities of states are of both spins, and are converged to about 5%, except beside narrow peaks and in dips. Those at the Fermi level are averaged over about 0.1 eV, so beside a steep edge they take in its tail.", "The rest of the states lies in shells that aren't named, such as most elements' outer s, or in no orbital, as between the atoms. Most metals' empty p shells aren't projected on, so their neighbours' counts and shares take in part of that weight.", "The empty d shells of Sr and Ca are projected on for the shares, and not for the counts.", "The d shells of Sr and Ca are wide enough to take in part of the neighbours' states, so their weight at the Fermi level can be too high."], "caution": "The crystal's structure or ground state is in some doubt; see the notes after the results.", "structure": {"cell": {"a": 12.096}, "sites": [["Sr", "4a", 0, 0, 0], ["Sr", "24d", 0, 0.25, 0.25], ["Ca", "4b", 0.5, 0.5, 0.5]], "relaxed_in": "r²SCAN", "starting_structure": "a calculated one from the Alexandria database"}, "values": {"states_at_the_fermi_level_per_eV_per_atom": 0.72, "mean_states_per_eV_per_atom_in_ranges_from_the_fermi_level": {"−1.5 to 0 eV": 0.83, "−0.3 to 0 eV": 0.73, "0 to 0.3 eV": 1.32, "0 to 1.5 eV": 1.82}, "shares_at_the_fermi_level_percent": {"Sr 4d": 70, "Ca 3d": 6, "the rest": 24}, "states_at_the_fermi_level_per_eV_per_atom_of_its_element": {"Sr 4d": 0.57, "Ca 3d": 0.35}}, "ground_state": {"method": "r²SCAN", "program": "our DFT code", "energy_above_hull_meV_per_atom": 14, "magnetic_order": "ferromagnetic"}, "notes_on_the_results": {"notes": ["This analysis names no shell of its elements.", "Within 1.5 eV of the Fermi level the density of states, per eV and atom and averaged over about 0.1 eV, is highest (2.29) at +0.95 eV. Within 1.5 eV of the Fermi level it is lowest (0.61) at the lower end of that range.", "The remaining notes are on the crystal's structure and ground state.", "DFT often gives a metal weak moments that the real one lacks, so this one's may not be real."]}, "run_times": {"this_property": ["Our DFT code, r²SCAN single point with density of states, 2 runs (8 atoms, 10×10×10 k-mesh for the density of states, spin-polarised): 80 s (8×8×8 k-mesh) and 99 s (5×5×5 k-mesh) on 16 vCPUs (AMD EPYC)."]}}